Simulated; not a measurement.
{"material": "TiNi on AlGaN₂(000-1)", "family": "contacts to nitride semiconductors", "design": {"semiconductor": "AlGaN2", "face": "(000-1)", "contact": "TiNi"}, "name": "TiNi on AlGaN₂(000-1)", "semiconductor": "AlGaN2", "semiconductor_face": "(000-1)", "contact": "TiNi", "contact_structure": "relaxed from COD 9010010", "contact_space_group": "P2_1/m", "spin": "none, so any magnetic order is left out", "terminating_element": null, "segregated_element": null, "method": "Periodic cells of alternating semiconductor and contact, each with two interfaces and its own orientation of the contact, which takes the strain. The learned potential PET-MAD chose each cell's endings and arrangement. Our DFT code then relaxed all but the semiconductor's middle in r²SCAN (PAW, 480 eV). A barrier joins r²SCAN's Fermi level to the bulk's HSE06 band edges through the electrostatic potential in that middle, with spin–orbit coupling in the valence edge. It is the named face's, and the interface energy is the mean of that face's and the opposite one's. The interface energy is against the bulk semiconductor and the strained contact, whose strain energy is the learned potential's, at the chemical potentials given, which are in the middle of any range that is left free, and against the pure element for any added atoms. That with no reservoir has each cell at the potentials that favour it least, of those that the two crystals allow with the difference between the two mixed elements held as given. A relaxation has settled once its forces are under 0.12 eV/Å and the next step promises under 0.03 eV, or once they are under 0.35 eV/Å and two steps have gained under 0.03 eV.", "check_against_measurements": {"summary": "This method failed its comparison with measurements on such contacts. Against published electron barriers of 13 contacts on GaN and AlN, it was 1.16 eV off (root mean square), though studies of n-type and p-type layers differ by more than that among themselves. Within one study, the difference between two contacts was 1.00 eV off, which is worse than the 0.42 eV of predicting none. AlGaN₂, BN, most compounds and interface energies are unchecked. That comparison came before the search was made to favour stoichiometric faces, and a rerun of most of its cases was still worse than predicting none. The calculated gaps of GaN and AlN are 3.15 and 5.61 eV, against a measured 3.43 (Liu et al., MRS Proceedings) and 6.02 (Physical Review B 82, 075208, 2010). So these values are this method's, and aren't known to be a real contact's.", "properties": {}}, "notes": ["across this face the ordered alloy is a stack of pure planes, and each face is tried with only three of its four endings, so which parent compound's layer the contact meets, and a surplus of up to a plane, needn't be a preference", "on this polar face the barrier is rough, as the potential's slope in the semiconductor's middle is followed in a straight line to the face", "every interface is clean and at 0 K; the search lets the outer 3 to 4 Å of each crystal mix, which for a reactive metal can take up most or all of the contact, as that may be only 11 Å thick", "the search is short and can miss the lowest arrangement, and the barriers have no image lowering or band bending", "the k-mesh is shifted to leave out the zone's centre, so states at a band's very edge aren't sampled; a negative barrier means that the Fermi level lies in the band, and its size is rough", "VASP supplied the band edges' small steps from the k-mesh to the true extrema, and the spin–orbit shift", "the two mixed elements' chemical potentials differ as the energies of formation of AlN and GaN do, or as nearly as the contact allows", "in choosing the cells, any more or less N than a stoichiometric face has was priced at whichever end of the semiconductor's range of chemical potentials favours it least", "AlGaN₂ is an ordered crystal, which stands for the alloy with equal parts", "the search could add or remove outer atoms, so the element that meets the contact needn't be the one that usually ends this face"], "caution": "Some of these results are doubtful; see the notes after them.", "electron_barrier_eV": 1.55, "hole_barrier_eV": 2.64, "hse06_band_gap_eV": 4.18, "interface_energy_J_per_m2": -0.64, "interface_energy_with_no_reservoir_J_per_m2": 0.55, "values_are": "means over the cells", "cells_without_a_result": 0, "barrier_standard_error_eV": 0.16, "barrier_standard_error_is": "from these cells' scatter", "chemical_potentials_against_the_elements_eV": {"Al": -2.6, "Ga": -0.65, "N": -0.65, "Ti": -0.41, "Ni": -0.41}, "cells": [{"contact_face": "(001)", "contact_strains_percent": [-1.1, -6.2], "area_angstrom2": 42.8, "formula": "Al19Ga20N45Ni24Ti31", "electron_barrier_eV": 1.48, "hole_barrier_eV": 2.7, "interface_energy_J_per_m2": -0.94, "rough_electron_barrier_at_the_opposite_face_eV": 1.16, "k_mesh": [6, 4, 1], "largest_force_eV_per_angstrom": 0.141, "relaxation_settled": true, "thickest_mixed_layer_angstrom": 1.1, "contact_atoms": 55, "contact_atoms_over_3.6_angstrom_from_the_semiconductors": 32, "structure_from_the_learned_potential": {"lattice_angstrom": [[4.718, 2.724, 0.0], [-6.291, 5.448, 0.0], [-3.693, 0.518, 38.471]], "species": ["Ni", "Ni", "Ni", "Ni", "Ti", "Ti", "Ti", "Ti", "Ti", "Ti", "Ti", "Ti", "N", "N", "N", "N", "N", "Ti", "Ti", "Ga", "Ga", "N", "N", "N", "N", "N", "Ga", "Ga", "Ga", "Al", "Al", "Al", "Al", "Al", "N", "N", "N", "N", "N", "Ga", "Ga", "Ga", "Ga", "Ga", "N", "N", "N", "N", "N", "Al", "Al", "Al", "Al", "Al", "N", "N", "N", "N", "N", "Ga", "Ga", "Ga", "Ga", "Ga", "N", "N", "N", "N", "N", "Al", "Al", "Al", "Al", "Al", "N", "N", "N", "N", "N", "Ga", "Ga", "Ga", "Ga", "Ga", "N", "N", "N", "N", "N", "Al", "Al", "Al", "Al", "Ti", "N", "N", "N", "N", "N", "Ti", "Ti", "Ti", "Ti", "Ni", "Ni", "Ni", "Ni", "Ni", "Ni", "Ni", "Ni", "Ti", "Ti", "Ti", "Ti", "Ti", "Ti", "Ti", "Ti", "Ni", "Ni", "Ni", "Ni", "Ni", "Ni", "Ni", "Ni", "Ti", "Ti", "Ti", "Ti", "Ti", "Ti", "Ti", "Ti", "Ni", "Ni", "Ni", "Ni"], "cartesian_positions_angstrom": [[-0.665, 1.908, -14.026], [-0.265, 6.655, -14.023], [1.807, 3.338, -14.018], [-2.504, 5.362, -14.016], [3.912, 2.273, -13.516], [-4.733, 6.356, -13.495], [-2.871, 3.128, -13.113], [-0.307, 4.132, -13.108], [-0.479, 7.142, -11.399], [-0.345, 1.466, -11.395], [-2.827, 5.772, -11.371], [2.013, 2.839, -11.371], [-4.732, 6.349, -11.217], [-3.299, 3.847, -11.223], [0.109, 3.398, -11.225], [-1.269, 5.783, -10.059], [2.798, 4.183, -10.055], [0.722, 4.992, -10.2], [-1.607, 3.58, -10.204], [-1.531, 6.284, -8.093], [3.103, 3.703, -8.09], [-1.548, 2.679, -7.192], [-0.024, 5.491, -7.197], [4.674, 2.698, -7.473], [-3.108, 5.459, -7.313], [1.599, 2.748, -7.313], [1.575, 0.908, -7.627], [-3.128, 3.589, -7.945], [-0.032, 3.664, -7.945], [-3.115, 5.435, -5.379], [-1.558, 2.716, -5.338], [0.002, 5.463, -5.341], [-0.038, -0.024, -5.426], [1.577, 2.755, -5.379], [-4.734, 6.346, -4.912], [-3.132, 3.638, -4.802], [-1.582, 6.368, -4.815], [3.153, 3.615, -4.815], [0.013, 3.639, -4.802], [-4.718, 6.356, -2.846], [-3.145, 3.632, -2.846], [-1.573, 6.356, -2.846], [3.145, 3.632, -2.846], [0.0, 3.632, -2.846], [-3.145, 5.448, -2.178], [-1.573, 2.724, -2.178], [0.0, 5.448, -2.178], [0.0, 0.0, -2.178], [1.573, 2.724, -2.178], [-3.145, 5.448, -0.286], [-1.573, 2.724, -0.286], [0.0, 5.448, -0.286], [0.0, 0.0, -0.286], [1.573, 2.724, -0.286], [-4.718, 6.356, 0.286], [-3.145, 3.632, 0.286], [-1.573, 6.356, 0.286], [3.145, 3.632, 0.286], [0.0, 3.632, 0.286], [-4.718, 6.356, 2.252], [-3.145, 3.632, 2.252], [-1.573, 6.356, 2.252], [3.145, 3.632, 2.252], [0.0, 3.632, 2.252], [-3.145, 5.448, 2.919], [-1.573, 2.724, 2.919], [0.0, 5.448, 2.919], [0.0, 0.0, 2.919], [1.573, 2.724, 2.919], [-3.144, 5.448, 4.799], [-1.572, 2.725, 4.801], [0.002, 5.448, 4.807], [0.001, 0.001, 4.807], [1.573, 2.726, 4.799], [-4.71, 6.358, 5.397], [-3.142, 3.637, 5.401], [-1.577, 6.353, 5.394], [3.141, 3.633, 5.39], [-0.001, 3.629, 5.393], [3.129, 3.632, 7.334], [-0.01, 3.623, 7.338], [-4.708, 6.374, 7.34], [-3.132, 3.63, 7.347], [-1.573, 6.355, 7.335], [0.01, 0.009, 7.966], [0.005, 5.454, 7.986], [-1.575, 2.71, 8.04], [1.558, 2.732, 8.043], [-3.148, 5.448, 8.092], [-6.263, 5.454, 9.813], [-0.002, 5.473, 9.84], [-1.545, 2.636, 9.929], [1.516, 2.793, 9.935], [-3.12, 5.457, 10.108], [-1.524, 6.409, 10.44], [3.176, 3.53, 10.458], [-0.076, 3.702, 10.471], [1.498, 0.985, 10.549], [-3.118, 3.513, 10.549], [3.427, 2.668, 12.333], [-0.619, 4.24, 12.389], [-3.18, 3.258, 12.578], [1.268, 1.001, 12.588], [-2.84, 5.563, 13.238], [-0.716, 6.785, 13.202], [-0.99, 2.099, 13.314], [1.413, 3.464, 13.319], [0.344, 5.139, 14.776], [-0.057, 0.347, 14.766], [2.436, 1.779, 14.798], [-1.917, 3.843, 14.803], [-4.141, 4.821, 15.288], [0.235, 2.717, 15.42], [2.526, 4.199, 15.449], [-1.762, 6.177, 15.493], [0.011, 0.388, 17.386], [-1.958, 3.812, 17.401], [2.379, 1.755, 17.399], [0.399, 5.171, 17.389], [0.213, 2.78, 18.028], [-1.752, 6.193, 18.068], [2.569, 4.151, 18.046], [-4.116, 4.825, 18.016], [3.554, 2.445, 19.643], [-3.136, 3.126, 19.631], [1.192, 1.075, 19.604], [-0.77, 4.486, 19.617], [-0.97, 2.104, 20.257], [-2.938, 5.506, 20.259], [1.39, 3.462, 20.254], [-0.573, 6.872, 20.264], [3.583, 2.419, 22.297], [-3.136, 3.16, 22.292], [1.239, 1.029, 22.2], [-0.795, 4.552, 22.206], [-0.939, 2.12, 22.806], [-2.922, 5.515, 22.967], [1.39, 3.464, 22.803], [-0.562, 6.879, 22.969]]}, "structure_relaxed_in_r2scan": {"lattice_angstrom": [[4.718, 2.724, 0.0], [-6.291, 5.448, 0.0], [-3.702, 0.54, 38.477]], "species": ["Ni", "Ni", "Ni", "Ni", "Ti", "Ti", "Ti", "Ti", "Ti", "Ti", "Ti", "Ti", "N", "N", "N", "N", "N", "Ti", "Ti", "Ga", "Ga", "N", "N", "N", "N", "N", "Ga", "Ga", "Ga", "Al", "Al", "Al", "Al", "Al", "N", "N", "N", "N", "N", "Ga", "Ga", "Ga", "Ga", "Ga", "N", "N", "N", "N", "N", "Al", "Al", "Al", "Al", "Al", "N", "N", "N", "N", "N", "Ga", "Ga", "Ga", "Ga", "Ga", "N", "N", "N", "N", "N", "Al", "Al", "Al", "Al", "Al", "N", "N", "N", "N", "N", "Ga", "Ga", "Ga", "Ga", "Ga", "N", "N", "N", "N", "N", "Al", "Al", "Al", "Al", "Ti", "N", "N", "N", "N", "N", "Ti", "Ti", "Ti", "Ti", "Ni", "Ni", "Ni", "Ni", "Ni", "Ni", "Ni", "Ni", "Ti", "Ti", "Ti", "Ti", "Ti", "Ti", "Ti", "Ti", "Ni", "Ni", "Ni", "Ni", "Ni", "Ni", "Ni", "Ni", "Ti", "Ti", "Ti", "Ti", "Ti", "Ti", "Ti", "Ti", "Ni", "Ni", "Ni", "Ni"], "cartesian_positions_angstrom": [[-0.695, 1.902, -14.051], [-0.274, 6.62, -14.05], [1.795, 3.343, -14.046], [-2.5, 5.337, -14.047], [3.905, 2.256, -13.556], [-4.744, 6.343, -13.577], [-2.908, 3.161, -13.14], [-0.293, 4.077, -13.139], [-0.482, 7.127, -11.425], [-0.365, 1.467, -11.43], [-2.836, 5.764, -11.419], [1.993, 2.837, -11.416], [-4.745, 6.343, -11.336], [-3.309, 3.852, -11.231], [0.105, 3.382, -11.231], [-1.285, 5.784, -10.064], [2.791, 4.17, -10.064], [0.732, 4.981, -10.245], [-1.613, 3.596, -10.247], [-1.517, 6.278, -8.096], [3.104, 3.72, -8.096], [-1.542, 2.687, -7.189], [-0.016, 5.494, -7.19], [4.676, 2.701, -7.457], [-3.106, 5.456, -7.312], [1.598, 2.755, -7.312], [1.581, 0.914, -7.625], [-3.131, 3.58, -7.977], [-0.04, 3.671, -7.977], [-3.116, 5.432, -5.39], [-1.557, 2.719, -5.35], [0.004, 5.465, -5.351], [-0.041, -0.024, -5.436], [1.573, 2.759, -5.39], [-4.735, 6.347, -4.888], [-3.13, 3.639, -4.788], [-1.583, 6.367, -4.804], [3.15, 3.618, -4.803], [0.013, 3.642, -4.788], [-4.718, 6.356, -2.846], [-3.145, 3.632, -2.846], [-1.573, 6.356, -2.846], [3.145, 3.632, -2.846], [0.0, 3.632, -2.846], [-3.145, 5.448, -2.178], [-1.573, 2.724, -2.178], [0.0, 5.448, -2.178], [0.0, 0.0, -2.178], [1.573, 2.724, -2.178], [-3.145, 5.448, -0.286], [-1.573, 2.724, -0.286], [0.0, 5.448, -0.286], [0.0, 0.0, -0.286], [1.573, 2.724, -0.286], [-4.718, 6.356, 0.286], [-3.145, 3.632, 0.286], [-1.573, 6.356, 0.286], [3.145, 3.632, 0.286], [0.0, 3.632, 0.286], [-4.718, 6.356, 2.252], [-3.145, 3.632, 2.252], [-1.573, 6.356, 2.252], [3.145, 3.632, 2.252], [0.0, 3.632, 2.252], [-3.145, 5.448, 2.919], [-1.573, 2.724, 2.919], [0.0, 5.448, 2.919], [0.0, 0.0, 2.919], [1.573, 2.724, 2.919], [-3.145, 5.445, 4.806], [-1.574, 2.721, 4.81], [0.0, 5.445, 4.819], [0.0, -0.004, 4.819], [1.573, 2.719, 4.809], [-4.71, 6.353, 5.389], [-3.141, 3.635, 5.39], [-1.58, 6.348, 5.389], [3.141, 3.629, 5.381], [-0.001, 3.624, 5.382], [3.13, 3.623, 7.34], [-0.008, 3.611, 7.341], [-4.697, 6.354, 7.353], [-3.132, 3.638, 7.355], [-1.59, 6.337, 7.353], [0.01, -0.003, 7.952], [0.008, 5.444, 7.958], [-1.576, 2.702, 8.02], [1.559, 2.719, 8.021], [-3.153, 5.435, 8.101], [-6.258, 5.438, 9.81], [0.013, 5.463, 9.818], [-1.546, 2.628, 9.926], [1.516, 2.776, 9.929], [-3.103, 5.458, 10.207], [-1.494, 6.395, 10.412], [3.176, 3.518, 10.425], [-0.073, 3.693, 10.429], [1.49, 0.976, 10.533], [-3.116, 3.501, 10.532], [3.391, 2.834, 12.319], [-0.534, 4.188, 12.334], [-3.146, 3.294, 12.553], [1.31, 1.028, 12.56], [-2.835, 5.591, 13.2], [-0.7, 6.82, 13.178], [-0.959, 2.154, 13.335], [1.424, 3.484, 13.334], [0.366, 5.178, 14.772], [-0.015, 0.391, 14.773], [2.452, 1.804, 14.822], [-1.899, 3.884, 14.824], [-4.108, 4.854, 15.258], [0.258, 2.756, 15.441], [2.551, 4.231, 15.443], [-1.739, 6.216, 15.472], [0.01, 0.402, 17.406], [-1.968, 3.83, 17.426], [2.373, 1.765, 17.422], [0.39, 5.194, 17.405], [0.201, 2.794, 18.02], [-1.766, 6.204, 18.048], [2.556, 4.16, 18.023], [-4.129, 4.836, 18.003], [3.542, 2.456, 19.637], [-3.146, 3.136, 19.632], [1.182, 1.089, 19.612], [-0.781, 4.499, 19.618], [-0.982, 2.117, 20.222], [-2.948, 5.517, 20.217], [1.382, 3.474, 20.221], [-0.586, 6.884, 20.218], [3.566, 2.423, 22.283], [-3.16, 3.171, 22.282], [1.215, 1.045, 22.204], [-0.807, 4.548, 22.205], [-0.966, 2.122, 22.778], [-2.941, 5.521, 22.909], [1.373, 3.472, 22.776], [-0.583, 6.883, 22.913]]}}, {"contact_face": "(011)", "contact_strains_percent": [1.1, -5.0], "area_angstrom2": 51.4, "formula": "Al22Ga24N54Ni24Ti30", "electron_barrier_eV": 1.77, "hole_barrier_eV": 2.41, "interface_energy_J_per_m2": -0.62, "rough_electron_barrier_at_the_opposite_face_eV": 1.77, "k_mesh": [4, 4, 1], "largest_force_eV_per_angstrom": 0.11, "relaxation_settled": true, "thickest_mixed_layer_angstrom": 0.9, "contact_atoms": 54, "contact_atoms_over_3.6_angstrom_from_the_semiconductors": 28, "structure_from_the_learned_potential": {"lattice_angstrom": [[-3.145, 5.448, 0.0], [-6.291, -5.448, 0.0], [1.464, 0.231, 35.302]], "species": ["Ti", "Ti", "Ti", "Ni", "Ni", "Ni", "Ni", "Ni", "Ni", "Ti", "Ti", "N", "N", "Ti", "Ti", "Ti", "N", "Ti", "N", "N", "N", "Ga", "N", "N", "Ga", "Ga", "Ga", "N", "Ga", "Ga", "N", "N", "N", "Al", "Al", "Al", "Al", "Al", "Al", "N", "N", "N", "N", "N", "N", "Ga", "Ga", "Ga", "Ga", "Ga", "Ga", "N", "N", "N", "N", "N", "N", "Al", "Al", "Al", "Al", "Al", "Al", "N", "N", "N", "N", "N", "N", "Ga", "Ga", "Ga", "Ga", "Ga", "Ga", "N", "N", "N", "N", "N", "N", "Al", "Al", "Al", "Al", "Al", "Al", "N", "N", "N", "N", "N", "N", "Ga", "Ga", "Ga", "Ga", "Ga", "Ga", "N", "N", "N", "N", "N", "N", "Al", "Al", "Al", "Al", "N", "N", "N", "N", "N", "N", "Ti", "Ti", "Ti", "Ti", "Ti", "Ti", "Ni", "Ni", "Ni", "Ni", "Ni", "Ni", "Ti", "Ti", "Ti", "Ti", "Ti", "Ti", "Ni", "Ni", "Ni", "Ni", "Ni", "Ni", "Ti", "Ti", "Ti", "Ti", "Ti", "Ti", "Ni", "Ni", "Ni", "Ni", "Ni", "Ni", "Ti", "Ti", "Ti"], "cartesian_positions_angstrom": [[-1.384, -0.92, -13.833], [-3.56, -2.587, -13.774], [-8.668, 0.794, -13.922], [-3.522, -0.196, -12.689], [-1.519, 1.402, -12.742], [-5.695, -2.535, -12.674], [-4.923, 2.027, -12.526], [-2.94, 3.548, -12.25], [-7.195, -0.462, -12.392], [-1.869, -1.084, -10.798], [-3.363, 1.589, -10.662], [-1.542, 0.876, -10.06], [-5.439, -3.061, -10.837], [-4.971, -0.969, -10.63], [-6.564, 1.687, -10.638], [-8.944, 0.394, -10.638], [-3.163, 3.606, -10.115], [-7.303, -2.355, -10.48], [-7.018, -0.339, -10.542], [-3.26, -1.86, -9.81], [-4.84, 0.881, -9.742], [-3.162, 3.623, -8.009], [-6.294, -5.463, -7.344], [-7.871, -2.732, -7.359], [-3.162, -1.823, -7.877], [-4.74, 0.904, -7.833], [-1.579, 0.884, -7.998], [-4.709, 2.742, -7.275], [-7.845, 0.92, -7.946], [-6.255, -1.797, -7.955], [-3.133, 0.004, -7.271], [-4.729, -2.734, -7.239], [-6.316, -0.008, -7.231], [-6.301, -0.004, -5.343], [-4.709, 2.733, -5.373], [-4.722, -2.729, -5.347], [-3.135, 0.002, -5.37], [-7.862, -2.726, -5.402], [0.002, -0.004, -5.395], [-7.874, 0.902, -4.812], [-3.144, -1.816, -4.814], [-6.298, -1.822, -4.814], [-4.717, 0.91, -4.82], [-3.135, 3.634, -4.832], [-1.563, 0.91, -4.831], [-7.864, 0.908, -2.846], [-3.145, -1.816, -2.846], [-6.291, -1.816, -2.846], [-4.718, 0.908, -2.846], [-3.145, 3.632, -2.846], [-1.573, 0.908, -2.846], [-6.291, 0.0, -2.178], [-4.718, 2.724, -2.178], [-4.718, -2.724, -2.178], [-3.145, 0.0, -2.178], [-7.864, -2.724, -2.178], [0.0, 0.0, -2.178], [-6.291, 0.0, -0.286], [-4.718, 2.724, -0.286], [-4.718, -2.724, -0.286], [-3.145, 0.0, -0.286], [-7.864, -2.724, -0.286], [0.0, 0.0, -0.286], [-7.864, 0.908, 0.286], [-3.145, -1.816, 0.286], [-6.291, -1.816, 0.286], [-4.718, 0.908, 0.286], [-3.145, 3.632, 0.286], [-1.573, 0.908, 0.286], [-7.864, 0.908, 2.252], [-3.145, -1.816, 2.252], [-6.291, -1.816, 2.252], [-4.718, 0.908, 2.252], [-3.145, 3.632, 2.252], [-1.573, 0.908, 2.252], [-6.291, 0.0, 2.919], [-4.718, 2.724, 2.919], [-4.718, -2.724, 2.919], [-3.145, 0.0, 2.919], [-7.864, -2.724, 2.919], [0.0, 0.0, 2.919], [-6.296, 0.002, 4.804], [-4.713, 2.726, 4.801], [-4.714, -2.725, 4.806], [-3.144, 0.002, 4.801], [-7.87, -2.726, 4.802], [0.0, -0.001, 4.819], [-7.85, 0.922, 5.39], [-3.147, -1.818, 5.41], [-6.288, -1.818, 5.422], [-4.726, 0.905, 5.383], [-3.147, 3.617, 5.382], [-1.585, 0.916, 5.365], [-4.716, 0.918, 7.309], [-1.525, 0.883, 7.313], [-3.145, 3.682, 7.349], [-3.125, -1.815, 7.351], [-6.301, -1.819, 7.366], [-7.926, 0.88, 7.349], [-4.704, -2.726, 8.123], [-3.156, 5.447, 7.941], [-3.142, 0.019, 7.981], [-4.705, 2.71, 8.033], [-1.583, 2.708, 8.029], [-6.302, 0.017, 8.02], [-3.131, 0.046, 9.811], [-4.699, 2.7, 9.881], [-1.627, 2.622, 9.848], [-6.351, 0.097, 9.841], [-4.717, 0.862, 10.51], [-3.002, -1.698, 10.509], [-6.404, -1.755, 10.618], [-1.799, 0.981, 10.818], [-3.17, 3.434, 10.756], [-7.742, 0.962, 10.915], [-4.653, -2.688, 10.084], [-6.435, -3.704, 12.119], [-1.663, -0.836, 11.969], [-3.119, 1.929, 12.193], [-8.022, -0.938, 11.747], [-5.151, -0.199, 12.283], [-5.359, 2.42, 13.316], [-7.315, 1.153, 13.078], [-2.956, 4.845, 13.606], [-3.546, -0.817, 13.791], [-5.591, -2.274, 13.822], [-1.708, 0.869, 13.941], [-3.937, 1.362, 14.938], [-6.23, -0.2, 14.936], [-7.979, -2.304, 14.804], [-1.521, -1.204, 15.233], [-3.705, -2.864, 15.317], [-5.873, -4.482, 15.296], [-1.838, 1.015, 16.419], [-3.916, -0.652, 16.382], [-5.902, -2.314, 16.395], [-3.393, 2.981, 16.9], [-5.489, 1.261, 16.955], [-7.662, -0.569, 16.889], [-0.393, -0.208, 18.078], [-2.513, -1.948, 18.067], [-4.56, -3.812, 18.102], [-3.397, 0.919, 18.357], [-5.516, -0.838, 18.359], [-7.553, -2.734, 18.184], [-3.568, 3.146, 19.505], [-5.581, 1.402, 19.534], [-7.755, -0.58, 19.486], [-1.981, -0.358, 20.034], [-4.06, -2.155, 20.04], [-6.122, -4.057, 19.96], [-1.974, 1.935, 20.98], [-4.146, 0.145, 21.262], [-6.211, -1.787, 21.106]]}, "structure_relaxed_in_r2scan": {"lattice_angstrom": [[-3.145, 5.448, 0.0], [-6.291, -5.448, 0.0], [1.316, 0.418, 35.334]], "species": ["Ti", "Ti", "Ti", "Ni", "Ni", "Ni", "Ni", "Ni", "Ni", "Ti", "Ti", "N", "N", "Ti", "Ti", "Ti", "N", "Ti", "N", "N", "N", "Ga", "N", "N", "Ga", "Ga", "Ga", "N", "Ga", "Ga", "N", "N", "N", "Al", "Al", "Al", "Al", "Al", "Al", "N", "N", "N", "N", "N", "N", "Ga", "Ga", "Ga", "Ga", "Ga", "Ga", "N", "N", "N", "N", "N", "N", "Al", "Al", "Al", "Al", "Al", "Al", "N", "N", "N", "N", "N", "N", "Ga", "Ga", "Ga", "Ga", "Ga", "Ga", "N", "N", "N", "N", "N", "N", "Al", "Al", "Al", "Al", "Al", "Al", "N", "N", "N", "N", "N", "N", "Ga", "Ga", "Ga", "Ga", "Ga", "Ga", "N", "N", "N", "N", "N", "N", "Al", "Al", "Al", "Al", "N", "N", "N", "N", "N", "N", "Ti", "Ti", "Ti", "Ti", "Ti", "Ti", "Ni", "Ni", "Ni", "Ni", "Ni", "Ni", "Ti", "Ti", "Ti", "Ti", "Ti", "Ti", "Ni", "Ni", "Ni", "Ni", "Ni", "Ni", "Ti", "Ti", "Ti", "Ti", "Ti", "Ti", "Ni", "Ni", "Ni", "Ni", "Ni", "Ni", "Ti", "Ti", "Ti"], "cartesian_positions_angstrom": [[-1.317, -0.978, -13.846], [-3.448, -2.712, -13.822], [-8.587, 0.754, -13.909], [-3.458, -0.38, -12.731], [-1.406, 1.295, -12.776], [-5.583, -2.539, -12.713], [-5.041, 1.615, -12.48], [-2.944, 3.457, -12.287], [-7.069, -0.377, -12.449], [-1.82, -1.064, -10.754], [-3.29, 1.565, -10.675], [-1.515, 0.859, -10.012], [-5.425, -3.049, -10.857], [-4.957, -0.995, -10.624], [-6.609, 1.669, -10.569], [-8.92, 0.394, -10.609], [-3.13, 3.596, -10.144], [-7.271, -2.343, -10.52], [-6.995, -0.349, -10.599], [-3.226, -1.843, -9.814], [-4.8, 0.91, -9.788], [-3.142, 3.619, -8.001], [-6.287, -5.468, -7.327], [-7.868, -2.74, -7.332], [-3.165, -1.82, -7.879], [-4.74, 0.906, -7.861], [-1.571, 0.885, -7.971], [-4.704, 2.744, -7.277], [-7.845, 0.938, -8.007], [-6.256, -1.79, -8.009], [-3.138, 0.006, -7.265], [-4.729, -2.723, -7.232], [-6.312, 0.004, -7.236], [-6.305, -0.003, -5.364], [-4.713, 2.731, -5.38], [-4.726, -2.725, -5.363], [-3.139, 0.004, -5.375], [-7.862, -2.723, -5.407], [0.005, -0.006, -5.403], [-7.877, 0.907, -4.8], [-3.144, -1.814, -4.804], [-6.301, -1.821, -4.801], [-4.718, 0.91, -4.809], [-3.14, 3.63, -4.817], [-1.563, 0.911, -4.821], [-7.864, 0.908, -2.846], [-3.145, -1.816, -2.846], [-6.291, -1.816, -2.846], [-4.718, 0.908, -2.846], [-3.145, 3.632, -2.846], [-1.573, 0.908, -2.846], [-6.291, 0.0, -2.178], [-4.718, 2.724, -2.178], [-4.718, -2.724, -2.178], [-3.145, 0.0, -2.178], [-7.864, -2.724, -2.178], [0.0, 0.0, -2.178], [-6.291, 0.0, -0.286], [-4.718, 2.724, -0.286], [-4.718, -2.724, -0.286], [-3.145, 0.0, -0.286], [-7.864, -2.724, -0.286], [0.0, 0.0, -0.286], [-7.864, 0.908, 0.286], [-3.145, -1.816, 0.286], [-6.291, -1.816, 0.286], [-4.718, 0.908, 0.286], [-3.145, 3.632, 0.286], [-1.573, 0.908, 0.286], [-7.864, 0.908, 2.252], [-3.145, -1.816, 2.252], [-6.291, -1.816, 2.252], [-4.718, 0.908, 2.252], [-3.145, 3.632, 2.252], [-1.573, 0.908, 2.252], [-6.291, 0.0, 2.919], [-4.718, 2.724, 2.919], [-4.718, -2.724, 2.919], [-3.145, 0.0, 2.919], [-7.864, -2.724, 2.919], [0.0, 0.0, 2.919], [-6.296, -0.002, 4.812], [-4.715, 2.723, 4.807], [-4.716, -2.725, 4.811], [-3.146, -0.0, 4.808], [-7.87, -2.73, 4.808], [0.002, 0.002, 4.826], [-7.848, 0.922, 5.387], [-3.147, -1.82, 5.406], [-6.288, -1.823, 5.419], [-4.726, 0.904, 5.379], [-3.146, 3.62, 5.365], [-1.586, 0.911, 5.358], [-4.725, 0.913, 7.315], [-1.53, 0.886, 7.324], [-3.145, 3.685, 7.335], [-3.134, -1.817, 7.365], [-6.296, -1.832, 7.38], [-7.92, 0.889, 7.369], [-4.703, -2.728, 8.131], [-3.155, 5.449, 7.931], [-3.147, 0.022, 7.967], [-4.699, 2.712, 7.999], [-1.595, 2.71, 8.007], [-6.305, 0.004, 8.022], [-3.15, 0.062, 9.813], [-4.684, 2.706, 9.86], [-1.648, 2.69, 9.842], [-6.325, 0.026, 9.865], [-4.72, 0.882, 10.466], [-2.977, -1.69, 10.443], [-6.416, -1.828, 10.565], [-1.782, 1.013, 10.775], [-3.175, 3.493, 10.748], [-7.653, 0.977, 10.986], [-4.616, -2.676, 10.13], [-6.45, -3.655, 12.064], [-1.594, -0.818, 11.854], [-2.983, 1.997, 12.189], [-7.924, -0.904, 11.874], [-5.21, 0.45, 12.401], [-5.164, 2.76, 13.478], [-7.307, 1.496, 13.122], [-3.103, 4.77, 13.598], [-3.616, -0.677, 13.752], [-5.726, -2.077, 13.771], [-1.71, 0.944, 13.954], [-3.899, 1.443, 15.028], [-6.268, -0.084, 14.964], [-8.016, -2.218, 14.801], [-1.586, -1.049, 15.378], [-3.827, -2.695, 15.229], [-5.893, -4.464, 15.254], [-1.788, 1.193, 16.463], [-3.944, -0.565, 16.428], [-5.988, -2.259, 16.387], [-3.406, 3.106, 16.958], [-5.571, 1.363, 16.926], [-7.702, -0.48, 16.923], [-0.404, -0.106, 18.141], [-2.534, -1.875, 18.126], [-4.607, -3.718, 18.058], [-3.44, 1.05, 18.35], [-5.565, -0.743, 18.357], [-7.6, -2.614, 18.306], [-3.573, 3.24, 19.543], [-5.651, 1.484, 19.498], [-7.755, -0.407, 19.521], [-2.022, -0.254, 20.023], [-4.157, -2.093, 20.03], [-6.199, -3.923, 19.992], [-2.065, 2.022, 21.156], [-4.208, 0.17, 21.142], [-6.298, -1.65, 21.205]]}}, {"contact_face": "(010)", "contact_strains_percent": [-1.5, -4.1], "area_angstrom2": 51.4, "formula": "Al24Ga24N56Ni30Ti33", "electron_barrier_eV": 1.8, "hole_barrier_eV": 2.38, "interface_energy_J_per_m2": -0.4, "rough_electron_barrier_at_the_opposite_face_eV": 1.36, "k_mesh": [4, 4, 1], "largest_force_eV_per_angstrom": 0.083, "relaxation_settled": true, "thickest_mixed_layer_angstrom": 1.8, "contact_atoms": 63, "contact_atoms_over_3.6_angstrom_from_the_semiconductors": 30, "structure_from_the_learned_potential": {"lattice_angstrom": [[-6.291, 0.0, 0.0], [-1.573, -8.172, 0.0], [1.292, -1.299, 37.983]], "species": ["Ti", "Ni", "Ni", "Ti", "Ni", "Ni", "Ti", "Ti", "N", "Ni", "Ni", "Ni", "Ti", "Ti", "Ti", "N", "N", "N", "Ti", "N", "N", "Ti", "Ga", "Ga", "N", "Ga", "N", "N", "N", "N", "Ga", "N", "Ga", "Ga", "Al", "Al", "Al", "Al", "Al", "Al", "N", "N", "N", "N", "N", "N", "Ga", "Ga", "Ga", "Ga", "Ga", "Ga", "N", "N", "N", "N", "N", "N", "Al", "Al", "Al", "Al", "Al", "Al", "N", "N", "N", "N", "N", "N", "Ga", "Ga", "Ga", "Ga", "Ga", "Ga", "N", "N", "N", "N", "N", "N", "Al", "Al", "Al", "Al", "Al", "Al", "N", "N", "N", "N", "N", "N", "Ga", "Ga", "Ga", "Ga", "Ga", "Ga", "N", "N", "N", "N", "N", "N", "Al", "Al", "Al", "Al", "Al", "Al", "N", "N", "N", "N", "N", "N", "Ti", "Ti", "Ni", "Ni", "Ti", "Ti", "Ni", "N", "N", "Ni", "Ni", "Ni", "Ti", "Ni", "Ti", "Ti", "Ti", "Ti", "Ti", "Ti", "Ti", "Ni", "Ni", "Ni", "Ni", "Ti", "Ti", "Ti", "Ti", "Ni", "Ni", "Ni", "Ni", "Ti", "Ti", "Ti", "Ti", "Ni", "Ni", "Ni", "Ni", "Ti", "Ti", "Ti", "Ti", "Ni", "Ni", "Ni", "Ni"], "cartesian_positions_angstrom": [[-3.987, -6.214, -13.349], [-6.428, -5.832, -13.234], [-4.72, -3.751, -13.092], [-2.191, -4.202, -13.102], [-1.879, -7.464, -13.184], [-2.791, -1.924, -12.964], [-0.248, -1.92, -13.078], [-5.901, -8.261, -12.979], [-3.577, -4.917, -11.816], [-6.596, -4.22, -11.63], [-2.006, -0.004, -11.74], [-5.868, -0.509, -11.11], [-4.564, -2.911, -10.68], [-1.9, -6.163, -10.802], [-4.957, -5.778, -10.67], [-6.51, -7.153, -9.998], [-3.131, -2.152, -9.625], [-1.33, -4.468, -9.979], [-1.399, -2.55, -10.42], [-3.528, -7.109, -9.954], [-5.983, -1.899, -9.784], [-3.472, -0.268, -9.95], [-3.17, -7.22, -7.955], [-1.502, -4.533, -7.976], [-1.497, -2.745, -7.239], [-6.214, -1.807, -7.853], [-3.207, -0.006, -7.408], [-1.629, -8.153, -7.285], [-3.113, -5.41, -7.336], [-6.247, -5.428, -7.286], [-4.7, -4.52, -8.155], [-4.73, -2.793, -7.18], [-3.141, -1.939, -7.694], [-6.411, -7.191, -7.936], [-6.274, -5.44, -5.387], [-4.724, -2.753, -5.319], [-3.165, 0.011, -5.407], [-3.141, -5.432, -5.413], [-1.541, -2.74, -5.342], [-0.019, 0.011, -5.371], [-1.564, -4.551, -4.814], [-6.284, -1.804, -4.8], [-6.299, -7.265, -4.838], [-4.709, -4.558, -4.794], [-3.134, -1.81, -4.844], [-3.169, -7.257, -4.848], [-1.573, -4.54, -2.846], [-6.291, -1.816, -2.846], [-6.291, -7.264, -2.846], [-4.718, -4.54, -2.846], [-3.145, -1.816, -2.846], [-3.145, -7.264, -2.846], [-6.291, -5.448, -2.178], [-4.718, -2.724, -2.178], [-3.145, 0.0, -2.178], [-3.145, -5.448, -2.178], [-1.573, -2.724, -2.178], [0.0, 0.0, -2.178], [-6.291, -5.448, -0.286], [-4.718, -2.724, -0.286], [-3.145, 0.0, -0.286], [-3.145, -5.448, -0.286], [-1.573, -2.724, -0.286], [0.0, 0.0, -0.286], [-1.573, -4.54, 0.286], [-6.291, -1.816, 0.286], [-6.291, -7.264, 0.286], [-4.718, -4.54, 0.286], [-3.145, -1.816, 0.286], [-3.145, -7.264, 0.286], [-1.573, -4.54, 2.252], [-6.291, -1.816, 2.252], [-6.291, -7.264, 2.252], [-4.718, -4.54, 2.252], [-3.145, -1.816, 2.252], [-3.145, -7.264, 2.252], [-6.291, -5.448, 2.919], [-4.718, -2.724, 2.919], [-3.145, 0.0, 2.919], [-3.145, -5.448, 2.919], [-1.573, -2.724, 2.919], [0.0, 0.0, 2.919], [-6.289, -5.448, 4.804], [-4.718, -2.722, 4.808], [-3.145, -0.0, 4.805], [-3.143, -5.448, 4.808], [-1.571, -2.721, 4.805], [0.002, -0.001, 4.802], [-1.57, -4.538, 5.39], [-6.293, -1.813, 5.398], [-6.293, -7.266, 5.397], [-4.719, -4.541, 5.389], [-3.144, -1.814, 5.394], [-3.143, -7.269, 5.393], [-1.564, -4.531, 7.336], [-4.722, -4.539, 7.336], [-3.144, -1.809, 7.345], [-3.138, -7.278, 7.341], [-6.298, -7.269, 7.345], [-6.296, -1.807, 7.35], [-3.138, -5.454, 7.984], [-4.719, -2.719, 8.004], [-6.292, -5.454, 8.026], [-1.577, -2.72, 8.033], [-4.72, -8.162, 8.037], [-6.289, 0.001, 8.069], [-3.132, -5.462, 9.831], [-4.741, -2.693, 9.871], [-6.286, -5.483, 9.899], [-4.737, -8.139, 9.913], [-1.574, -2.698, 9.916], [-6.288, -0.012, 9.97], [-4.682, -4.537, 10.39], [-1.588, -4.553, 10.454], [-3.163, -1.791, 10.476], [-6.295, -1.845, 10.513], [-3.157, -7.239, 10.518], [-6.292, -7.262, 10.582], [-4.758, -4.473, 12.326], [-1.431, -4.58, 12.403], [-6.174, -2.553, 12.398], [-5.685, -6.828, 12.486], [-3.367, -1.645, 12.442], [-3.218, -7.147, 12.53], [-5.846, -0.259, 12.578], [-1.845, -2.742, 13.018], [-3.154, -5.242, 13.285], [-2.942, -0.091, 14.417], [-4.782, -2.052, 14.468], [-6.298, -4.064, 14.528], [-0.974, -1.489, 14.394], [-2.033, -5.906, 14.706], [-2.867, -3.554, 14.618], [-4.639, -5.786, 14.813], [-6.799, -7.66, 14.653], [-2.849, -7.46, 16.594], [-3.231, -1.386, 16.603], [-5.137, -3.373, 16.654], [-7.09, -5.392, 16.726], [-5.784, -0.972, 16.611], [-1.312, -2.929, 16.574], [-3.209, -4.913, 16.699], [-5.382, -7.203, 16.661], [-6.712, -7.74, 18.739], [-0.817, -1.546, 18.693], [-2.722, -3.61, 18.713], [-4.704, -5.681, 18.632], [-2.278, -6.137, 18.703], [-2.646, 0.038, 18.687], [-4.62, -2.0, 18.7], [-6.506, -3.943, 18.702], [-2.822, -7.48, 20.82], [-3.219, -1.352, 20.716], [-5.162, -3.402, 20.792], [-7.139, -5.391, 20.683], [-5.74, -1.007, 20.773], [-1.348, -2.956, 20.787], [-3.332, -5.003, 20.74], [-5.243, -6.999, 20.716], [-6.673, -7.658, 22.656], [-0.728, -1.635, 22.936], [-2.786, -3.594, 22.87], [-4.711, -5.675, 22.821], [-2.197, -5.967, 22.766], [-2.667, -0.092, 22.75], [-4.551, -1.959, 22.828], [-6.592, -4.054, 22.851]]}, "structure_relaxed_in_r2scan": {"lattice_angstrom": [[-6.291, 0.0, 0.0], [-1.573, -8.172, 0.0], [1.227, -1.311, 37.999]], "species": ["Ti", "Ni", "Ni", "Ti", "Ni", "Ni", "Ti", "Ti", "N", "Ni", "Ni", "Ni", "Ti", "Ti", "Ti", "N", "N", "N", "Ti", "N", "N", "Ti", "Ga", "Ga", "N", "Ga", "N", "N", "N", "N", "Ga", "N", "Ga", "Ga", "Al", "Al", "Al", "Al", "Al", "Al", "N", "N", "N", "N", "N", "N", "Ga", "Ga", "Ga", "Ga", "Ga", "Ga", "N", "N", "N", "N", "N", "N", "Al", "Al", "Al", "Al", "Al", "Al", "N", "N", "N", "N", "N", "N", "Ga", "Ga", "Ga", "Ga", "Ga", "Ga", "N", "N", "N", "N", "N", "N", "Al", "Al", "Al", "Al", "Al", "Al", "N", "N", "N", "N", "N", "N", "Ga", "Ga", "Ga", "Ga", "Ga", "Ga", "N", "N", "N", "N", "N", "N", "Al", "Al", "Al", "Al", "Al", "Al", "N", "N", "N", "N", "N", "N", "Ti", "Ti", "Ni", "Ni", "Ti", "Ti", "Ni", "N", "N", "Ni", "Ni", "Ni", "Ti", "Ni", "Ti", "Ti", "Ti", "Ti", "Ti", "Ti", "Ti", "Ni", "Ni", "Ni", "Ni", "Ti", "Ti", "Ti", "Ti", "Ni", "Ni", "Ni", "Ni", "Ti", "Ti", "Ti", "Ti", "Ni", "Ni", "Ni", "Ni", "Ti", "Ti", "Ti", "Ti", "Ni", "Ni", "Ni", "Ni"], "cartesian_positions_angstrom": [[-3.985, -6.199, -13.316], [-6.407, -5.829, -13.248], [-4.739, -3.73, -13.125], [-2.2, -4.213, -13.073], [-1.857, -7.436, -13.17], [-2.698, -1.896, -12.994], [-0.246, -1.911, -13.084], [-5.857, -8.285, -13.004], [-3.63, -4.844, -11.805], [-6.621, -4.26, -11.601], [-1.982, 0.025, -11.701], [-5.883, -0.582, -11.118], [-4.559, -2.945, -10.723], [-1.876, -6.227, -10.769], [-4.976, -5.825, -10.701], [-6.528, -7.172, -9.978], [-3.139, -2.141, -9.648], [-1.361, -4.485, -9.992], [-1.399, -2.554, -10.442], [-3.522, -7.073, -9.939], [-6.001, -1.949, -9.778], [-3.482, -0.296, -10.039], [-3.175, -7.218, -7.968], [-1.511, -4.533, -8.004], [-1.506, -2.745, -7.238], [-6.219, -1.815, -7.872], [-3.203, -0.006, -7.375], [-1.63, -8.159, -7.285], [-3.112, -5.412, -7.324], [-6.258, -5.43, -7.286], [-4.7, -4.524, -8.169], [-4.728, -2.787, -7.18], [-3.146, -1.93, -7.73], [-6.4, -7.199, -7.944], [-6.278, -5.437, -5.398], [-4.723, -2.752, -5.331], [-3.165, 0.01, -5.408], [-3.141, -5.431, -5.421], [-1.546, -2.738, -5.353], [-0.02, 0.011, -5.381], [-1.566, -4.546, -4.803], [-6.285, -1.803, -4.793], [-6.3, -7.262, -4.826], [-4.71, -4.556, -4.788], [-3.135, -1.81, -4.822], [-3.167, -7.256, -4.832], [-1.573, -4.54, -2.846], [-6.291, -1.816, -2.846], [-6.291, -7.264, -2.846], [-4.718, -4.54, -2.846], [-3.145, -1.816, -2.846], [-3.145, -7.264, -2.846], [-6.291, -5.448, -2.178], [-4.718, -2.724, -2.178], [-3.145, 0.0, -2.178], [-3.145, -5.448, -2.178], [-1.573, -2.724, -2.178], [0.0, 0.0, -2.178], [-6.291, -5.448, -0.286], [-4.718, -2.724, -0.286], [-3.145, 0.0, -0.286], [-3.145, -5.448, -0.286], [-1.573, -2.724, -0.286], [0.0, 0.0, -0.286], [-1.573, -4.54, 0.286], [-6.291, -1.816, 0.286], [-6.291, -7.264, 0.286], [-4.718, -4.54, 0.286], [-3.145, -1.816, 0.286], [-3.145, -7.264, 0.286], [-1.573, -4.54, 2.252], [-6.291, -1.816, 2.252], [-6.291, -7.264, 2.252], [-4.718, -4.54, 2.252], [-3.145, -1.816, 2.252], [-3.145, -7.264, 2.252], [-6.291, -5.448, 2.919], [-4.718, -2.724, 2.919], [-3.145, 0.0, 2.919], [-3.145, -5.448, 2.919], [-1.573, -2.724, 2.919], [0.0, 0.0, 2.919], [-6.286, -5.448, 4.814], [-4.716, -2.72, 4.817], [-3.142, 0.002, 4.814], [-3.14, -5.447, 4.815], [-1.568, -2.72, 4.814], [0.004, 0.0, 4.815], [-1.566, -4.536, 5.382], [-6.289, -1.812, 5.393], [-6.288, -7.263, 5.392], [-4.714, -4.538, 5.382], [-3.14, -1.811, 5.382], [-3.14, -7.264, 5.387], [-1.557, -4.533, 7.343], [-4.712, -4.535, 7.343], [-3.135, -1.81, 7.344], [-3.132, -7.274, 7.35], [-6.288, -7.266, 7.361], [-6.292, -1.809, 7.365], [-3.132, -5.45, 7.98], [-4.705, -2.717, 7.986], [-6.28, -5.445, 8.01], [-1.577, -2.726, 8.017], [-4.708, -8.169, 8.017], [-6.284, 0.003, 8.041], [-3.128, -5.45, 9.851], [-4.728, -2.675, 9.876], [-6.263, -5.468, 9.91], [-4.735, -8.149, 9.917], [-1.57, -2.708, 9.925], [-6.274, -0.008, 9.965], [-4.671, -4.511, 10.405], [-1.572, -4.558, 10.463], [-3.15, -1.794, 10.494], [-6.293, -1.84, 10.443], [-3.15, -7.238, 10.493], [-6.279, -7.251, 10.497], [-4.758, -4.324, 12.346], [-1.387, -4.673, 12.419], [-6.26, -2.521, 12.363], [-5.71, -6.887, 12.438], [-3.287, -1.594, 12.484], [-3.288, -7.148, 12.464], [-5.901, -0.265, 12.678], [-1.836, -2.807, 13.054], [-3.193, -5.252, 13.252], [-2.909, -0.075, 14.483], [-4.782, -2.071, 14.428], [-6.33, -4.064, 14.561], [-0.965, -1.498, 14.433], [-2.112, -6.011, 14.69], [-2.869, -3.614, 14.581], [-4.693, -5.8, 14.732], [-6.776, -7.684, 14.689], [-2.882, -7.47, 16.645], [-3.281, -1.387, 16.608], [-5.208, -3.369, 16.626], [-7.17, -5.369, 16.677], [-5.817, -0.979, 16.605], [-1.364, -2.918, 16.583], [-3.321, -4.985, 16.69], [-5.361, -7.143, 16.678], [-6.715, -7.738, 18.717], [-0.819, -1.577, 18.694], [-2.775, -3.628, 18.702], [-4.75, -5.681, 18.674], [-2.277, -6.106, 18.703], [-2.671, 0.013, 18.707], [-4.641, -2.011, 18.689], [-6.567, -3.988, 18.696], [-2.857, -7.487, 20.783], [-3.237, -1.364, 20.735], [-5.221, -3.383, 20.796], [-7.195, -5.4, 20.708], [-5.743, -0.972, 20.765], [-1.396, -2.97, 20.772], [-3.388, -4.991, 20.747], [-5.317, -7.036, 20.734], [-6.703, -7.654, 22.69], [-0.736, -1.654, 22.901], [-2.814, -3.624, 22.874], [-4.76, -5.688, 22.833], [-2.285, -6.027, 22.774], [-2.635, -0.08, 22.76], [-4.567, -1.939, 22.838], [-6.656, -4.09, 22.844]]}}, {"contact_face": "(011)", "contact_strains_percent": [1.0, -4.9], "area_angstrom2": 51.4, "formula": "Al24Ga24N56Ni24Ti32", "electron_barrier_eV": 1.13, "hole_barrier_eV": 3.05, "interface_energy_J_per_m2": -0.58, "rough_electron_barrier_at_the_opposite_face_eV": 1.38, "depth_of_the_deepest_atom_whose_bonding_differs_from_the_bulks_angstrom": 5.2, "k_mesh": [4, 4, 1], "largest_force_eV_per_angstrom": 0.095, "relaxation_settled": true, "thickest_mixed_layer_angstrom": 1.8, "contact_atoms": 56, "contact_atoms_over_3.6_angstrom_from_the_semiconductors": 29, "structure_from_the_learned_potential": {"lattice_angstrom": [[-6.291, 0.0, 0.0], [-1.573, -8.172, 0.0], [1.552, -2.974, 36.656]], "species": ["Ti", "Ti", "Ti", "Ni", "Ni", "Ni", "Ni", "Ni", "Ni", "Ti", "Ti", "Ti", "N", "N", "N", "Ti", "N", "Ti", "Ti", "N", "N", "Ti", "Ti", "N", "N", "N", "N", "Ga", "Ga", "Ga", "N", "N", "Ga", "Ga", "Ga", "Al", "Al", "Al", "Al", "Al", "Al", "N", "N", "N", "N", "N", "N", "Ga", "Ga", "Ga", "Ga", "Ga", "Ga", "N", "N", "N", "N", "N", "N", "Al", "Al", "Al", "Al", "Al", "Al", "N", "N", "N", "N", "N", "N", "Ga", "Ga", "Ga", "Ga", "Ga", "Ga", "N", "N", "N", "N", "N", "N", "Al", "Al", "Al", "Al", "Al", "Al", "N", "N", "N", "N", "N", "N", "Ga", "Ga", "Ga", "Ga", "Ga", "Ga", "N", "N", "N", "N", "N", "N", "Al", "Al", "Al", "Al", "Al", "Al", "N", "N", "N", "N", "N", "N", "Ti", "N", "Ti", "Ti", "Ti", "Ti", "Ti", "N", "Ni", "Ni", "Ni", "Ni", "Ni", "Ni", "Ti", "Ti", "Ti", "Ti", "Ti", "Ti", "Ni", "Ni", "Ni", "Ni", "Ni", "Ni", "Ti", "Ti", "Ti", "Ti", "Ti", "Ti", "Ni", "Ni", "Ni", "Ni", "Ni", "Ni", "Ti", "Ti", "Ti"], "cartesian_positions_angstrom": [[-0.944, -5.228, -14.693], [-1.618, -7.995, -14.615], [-0.57, -2.507, -14.565], [-5.272, -3.988, -13.583], [-5.992, -7.122, -13.322], [-4.674, -1.628, -13.218], [-3.415, -7.407, -13.095], [-2.725, -4.035, -13.179], [-2.013, -1.728, -12.94], [-4.642, -5.498, -11.976], [-1.575, -5.642, -11.897], [-6.303, -0.365, -11.507], [-6.289, -6.882, -11.413], [-3.082, -6.89, -11.299], [-4.725, -1.64, -11.253], [-6.285, -3.05, -10.892], [-1.571, -1.656, -11.066], [-3.195, -3.011, -10.874], [-3.171, -0.155, -10.883], [-4.697, -4.415, -10.047], [-1.553, -4.63, -9.988], [-6.1, -5.823, -9.768], [-3.292, -5.824, -9.708], [-4.735, -7.272, -9.12], [-6.278, -5.5, -7.363], [-3.153, -5.504, -7.378], [-1.576, -8.236, -7.316], [-6.047, -7.498, -7.555], [-3.411, -7.517, -7.545], [-6.288, -1.873, -8.219], [-4.718, -2.666, -7.254], [-1.573, -2.72, -7.295], [-1.554, -4.498, -7.927], [-4.724, -4.444, -7.776], [-3.151, -2.025, -8.262], [-6.298, -5.44, -5.387], [-4.715, -2.695, -5.377], [-3.144, -0.015, -5.314], [-3.133, -5.44, -5.396], [-1.573, -2.711, -5.408], [-0.001, -0.046, -5.375], [-1.573, -4.54, -4.857], [-6.295, -1.828, -4.806], [-6.31, -7.261, -4.841], [-4.715, -4.543, -4.867], [-3.14, -1.816, -4.81], [-3.125, -7.256, -4.84], [-1.573, -4.54, -2.846], [-6.291, -1.816, -2.846], [-6.291, -7.264, -2.846], [-4.718, -4.54, -2.846], [-3.145, -1.816, -2.846], [-3.145, -7.264, -2.846], [-6.291, -5.448, -2.178], [-4.718, -2.724, -2.178], [-3.145, 0.0, -2.178], [-3.145, -5.448, -2.178], [-1.573, -2.724, -2.178], [0.0, 0.0, -2.178], [-6.291, -5.448, -0.286], [-4.718, -2.724, -0.286], [-3.145, 0.0, -0.286], [-3.145, -5.448, -0.286], [-1.573, -2.724, -0.286], [0.0, 0.0, -0.286], [-1.573, -4.54, 0.286], [-6.291, -1.816, 0.286], [-6.291, -7.264, 0.286], [-4.718, -4.54, 0.286], [-3.145, -1.816, 0.286], [-3.145, -7.264, 0.286], [-1.573, -4.54, 2.252], [-6.291, -1.816, 2.252], [-6.291, -7.264, 2.252], [-4.718, -4.54, 2.252], [-3.145, -1.816, 2.252], [-3.145, -7.264, 2.252], [-6.291, -5.448, 2.919], [-4.718, -2.724, 2.919], [-3.145, 0.0, 2.919], [-3.145, -5.448, 2.919], [-1.573, -2.724, 2.919], [0.0, 0.0, 2.919], [-6.284, -5.448, 4.804], [-4.714, -2.724, 4.805], [-3.151, -0.0, 4.806], [-3.143, -5.446, 4.8], [-1.571, -2.722, 4.8], [-0.0, -0.001, 4.804], [-1.57, -4.538, 5.386], [-6.29, -1.82, 5.396], [-6.298, -7.262, 5.401], [-4.711, -4.539, 5.401], [-3.142, -1.818, 5.403], [-3.15, -7.263, 5.386], [-1.556, -4.531, 7.321], [-3.163, -7.268, 7.322], [-6.288, -1.829, 7.341], [-4.698, -4.528, 7.35], [-3.144, -1.822, 7.354], [-6.315, -7.25, 7.352], [-0.034, -0.012, 8.015], [-4.736, -8.167, 8.016], [-6.281, -5.417, 8.022], [-3.111, -5.454, 8.028], [-1.566, -2.737, 8.054], [-4.718, -2.718, 8.054], [-0.068, -0.012, 9.872], [-3.252, -0.017, 9.868], [-3.077, -5.48, 9.88], [-6.242, -5.411, 9.892], [-1.55, -2.732, 9.924], [-4.699, -2.732, 9.935], [-6.401, -7.187, 10.393], [-3.11, -1.84, 10.488], [-4.635, -4.552, 10.486], [-6.282, -1.822, 10.562], [-3.218, -7.273, 10.576], [-1.521, -4.544, 10.698], [-7.115, -6.961, 12.381], [-4.344, -0.32, 12.478], [-3.914, -4.659, 12.39], [-4.106, -7.379, 12.456], [-3.132, -1.847, 12.52], [-6.081, -1.42, 12.561], [-7.032, -4.068, 12.665], [-1.406, -2.277, 13.473], [-5.478, -5.718, 13.768], [-4.841, -3.155, 13.823], [-4.24, -0.171, 14.295], [-2.9, -6.163, 14.3], [-1.669, -0.512, 14.308], [-2.463, -3.692, 14.343], [-6.688, -2.491, 15.386], [-7.137, -5.22, 15.505], [-7.661, -7.875, 15.686], [-3.666, -1.822, 15.849], [-4.57, -7.219, 15.929], [-4.241, -4.522, 15.846], [-2.178, -3.515, 16.927], [-1.65, -0.883, 16.946], [-2.642, -6.136, 16.992], [-5.505, -1.325, 17.51], [-6.482, -6.611, 17.51], [-6.022, -3.921, 17.497], [-4.001, -2.97, 18.692], [-3.504, -0.259, 18.665], [-4.522, -5.649, 18.698], [-1.067, -2.267, 18.949], [-2.062, -7.725, 18.856], [-1.566, -4.959, 18.888], [-5.908, -4.012, 20.107], [-5.339, -1.274, 20.104], [-6.351, -6.729, 20.043], [-2.882, -1.731, 20.683], [-3.906, -7.161, 20.547], [-3.467, -4.417, 20.688], [-1.465, -3.405, 21.808], [-0.854, -0.64, 21.789], [-1.91, -6.068, 21.523]]}, "structure_relaxed_in_r2scan": {"lattice_angstrom": [[-6.291, 0.0, 0.0], [-1.573, -8.172, 0.0], [1.584, -3.183, 36.663]], "species": ["Ti", "Ti", "Ti", "Ni", "Ni", "Ni", "Ni", "Ni", "Ni", "Ti", "Ti", "Ti", "N", "N", "N", "Ti", "N", "Ti", "Ti", "N", "N", "Ti", "Ti", "N", "N", "N", "N", "Ga", "Ga", "Ga", "N", "N", "Ga", "Ga", "Ga", "Al", "Al", "Al", "Al", "Al", "Al", "N", "N", "N", "N", "N", "N", "Ga", "Ga", "Ga", "Ga", "Ga", "Ga", "N", "N", "N", "N", "N", "N", "Al", "Al", "Al", "Al", "Al", "Al", "N", "N", "N", "N", "N", "N", "Ga", "Ga", "Ga", "Ga", "Ga", "Ga", "N", "N", "N", "N", "N", "N", "Al", "Al", "Al", "Al", "Al", "Al", "N", "N", "N", "N", "N", "N", "Ga", "Ga", "Ga", "Ga", "Ga", "Ga", "N", "N", "N", "N", "N", "N", "Al", "Al", "Al", "Al", "Al", "Al", "N", "N", "N", "N", "N", "N", "Ti", "N", "Ti", "Ti", "Ti", "Ti", "Ti", "N", "Ni", "Ni", "Ni", "Ni", "Ni", "Ni", "Ti", "Ti", "Ti", "Ti", "Ti", "Ti", "Ni", "Ni", "Ni", "Ni", "Ni", "Ni", "Ti", "Ti", "Ti", "Ti", "Ti", "Ti", "Ni", "Ni", "Ni", "Ni", "Ni", "Ni", "Ti", "Ti", "Ti"], "cartesian_positions_angstrom": [[-1.014, -5.014, -14.751], [-1.515, -7.814, -14.652], [-0.52, -2.331, -14.618], [-5.324, -3.844, -13.618], [-5.874, -6.808, -13.385], [-4.565, -1.458, -13.204], [-3.252, -7.078, -13.19], [-2.73, -3.7, -13.184], [-1.831, -1.433, -12.94], [-4.528, -5.166, -11.966], [-1.421, -5.234, -11.905], [-6.135, 0.022, -11.49], [-6.12, -6.491, -11.512], [-2.94, -6.51, -11.431], [-4.623, -1.345, -11.237], [-6.211, -2.694, -10.808], [-1.46, -1.327, -11.045], [-3.099, -2.668, -10.813], [-2.976, 0.178, -11.046], [-4.56, -4.261, -10.014], [-1.406, -4.399, -9.996], [-6.018, -5.707, -9.683], [-3.13, -5.687, -9.703], [-4.514, -7.106, -9.296], [-6.231, -5.39, -7.424], [-3.146, -5.478, -7.363], [-1.911, -8.272, -7.253], [-7.382, -7.733, -8.807], [-3.803, -7.554, -7.562], [-6.359, -1.937, -8.072], [-4.715, -2.603, -7.187], [-1.632, -2.741, -7.225], [-1.53, -4.482, -7.892], [-4.669, -4.37, -7.774], [-3.164, -1.903, -8.162], [-6.276, -5.471, -5.493], [-4.723, -2.692, -5.337], [-3.15, -0.0, -5.316], [-3.125, -5.449, -5.409], [-1.573, -2.718, -5.368], [-0.025, -0.01, -5.413], [-1.551, -4.556, -4.835], [-6.3, -1.806, -4.778], [-6.307, -7.269, -4.844], [-4.711, -4.546, -4.84], [-3.139, -1.806, -4.775], [-3.142, -7.245, -4.779], [-1.573, -4.54, -2.846], [-6.291, -1.816, -2.846], [-6.291, -7.264, -2.846], [-4.718, -4.54, -2.846], [-3.145, -1.816, -2.846], [-3.145, -7.264, -2.846], [-6.291, -5.448, -2.178], [-4.718, -2.724, -2.178], [-3.145, 0.0, -2.178], [-3.145, -5.448, -2.178], [-1.573, -2.724, -2.178], [0.0, 0.0, -2.178], [-6.291, -5.448, -0.286], [-4.718, -2.724, -0.286], [-3.145, 0.0, -0.286], [-3.145, -5.448, -0.286], [-1.573, -2.724, -0.286], [0.0, 0.0, -0.286], [-1.573, -4.54, 0.286], [-6.291, -1.816, 0.286], [-6.291, -7.264, 0.286], [-4.718, -4.54, 0.286], [-3.145, -1.816, 0.286], [-3.145, -7.264, 0.286], [-1.573, -4.54, 2.252], [-6.291, -1.816, 2.252], [-6.291, -7.264, 2.252], [-4.718, -4.54, 2.252], [-3.145, -1.816, 2.252], [-3.145, -7.264, 2.252], [-6.291, -5.448, 2.919], [-4.718, -2.724, 2.919], [-3.145, 0.0, 2.919], [-3.145, -5.448, 2.919], [-1.573, -2.724, 2.919], [0.0, 0.0, 2.919], [-6.285, -5.448, 4.812], [-4.713, -2.724, 4.812], [-3.155, 0.0, 4.814], [-3.144, -5.448, 4.807], [-1.573, -2.721, 4.809], [-0.003, 0.001, 4.814], [-1.57, -4.538, 5.378], [-6.288, -1.818, 5.383], [-6.299, -7.26, 5.398], [-4.709, -4.539, 5.392], [-3.142, -1.814, 5.398], [-3.155, -7.262, 5.383], [-1.554, -4.537, 7.327], [-3.178, -7.269, 7.336], [-6.285, -1.83, 7.34], [-4.693, -4.532, 7.354], [-3.141, -1.816, 7.367], [-6.32, -7.251, 7.37], [-0.044, -0.014, 7.983], [-4.748, -8.167, 8.021], [-6.273, -5.417, 8.006], [-3.11, -5.455, 8.017], [-1.56, -2.738, 8.018], [-4.714, -2.722, 8.024], [-0.099, -0.007, 9.862], [-3.275, -0.018, 9.918], [-3.071, -5.48, 9.896], [-6.246, -5.408, 9.904], [-1.534, -2.733, 9.911], [-4.689, -2.733, 9.93], [-6.451, -7.181, 10.354], [-3.097, -1.857, 10.437], [-4.631, -4.549, 10.479], [-6.268, -1.808, 10.508], [-3.238, -7.275, 10.554], [-1.513, -4.523, 10.649], [-7.075, -7.003, 12.369], [-4.222, -0.296, 12.388], [-3.947, -4.596, 12.398], [-4.038, -7.338, 12.489], [-3.043, -1.831, 12.479], [-5.986, -1.447, 12.507], [-7.036, -4.137, 12.638], [-1.277, -2.309, 13.437], [-5.411, -5.677, 13.824], [-4.735, -3.071, 13.847], [-4.192, -0.248, 14.242], [-2.799, -6.118, 14.244], [-1.618, -0.542, 14.223], [-2.378, -3.663, 14.324], [-6.616, -2.481, 15.343], [-7.08, -5.218, 15.543], [-7.597, -7.894, 15.59], [-3.625, -1.805, 15.893], [-4.511, -7.24, 15.837], [-4.123, -4.527, 15.803], [-2.109, -3.492, 16.93], [-1.602, -0.842, 16.928], [-2.61, -6.174, 16.948], [-5.464, -1.316, 17.482], [-6.442, -6.683, 17.462], [-5.94, -3.906, 17.459], [-3.985, -2.971, 18.693], [-3.454, -0.263, 18.636], [-4.504, -5.664, 18.626], [-0.994, -2.292, 18.925], [-2.012, -7.734, 18.832], [-1.502, -4.988, 18.824], [-5.853, -4.025, 20.076], [-5.285, -1.276, 20.053], [-6.294, -6.716, 19.986], [-2.812, -1.744, 20.663], [-3.86, -7.159, 20.516], [-3.376, -4.439, 20.642], [-1.37, -3.417, 21.869], [-0.821, -0.641, 21.709], [-1.853, -6.095, 21.492]]}}], "notes_on_the_results": {"notes": ["in cells 1 and 2 one or more of the contact's atoms have at least four N neighbours, as in their nitride, which the mixed layer's thickness can miss; the barrier is that of this reacted interface", "in cells 1, 2, 3 and 4 the two interfaces together hold much more N than the semiconductor's formula gives, as the search could add and remove atoms; a real contact with less N to draw on could have another barrier", "in 2 of its 4 cells the two crystals have mixed, so the interface isn't abrupt: the barrier there is that of the mixed layer found, and not of the contact's own crystal and face, and the interface energy includes the heat of that reaction, as far as this thin cell and short search let it go", "the search could add or remove atoms at the chemical potentials given, as if from a reservoir, and the interface energy includes what that gained; had the two crystals been their only source, with pure elements left over or the alloy's proportions shifted, the same cells would give 0.55 J/m², or less if those elements reacted in turn"]}, "run_times": ["structure search with the learned potential PET-MAD, 8 runs (132 to 167 atoms): 489 to 775 s each on 16 vCPUs (Intel Xeon).", "r²SCAN relaxation in our DFT code, 4 runs (139 to 167 atoms): 277 to 744 s each on 16 vCPUs (AMD EPYC, Intel Xeon).", "r²SCAN single point in our DFT code (139 atoms): 1,160 s on 16 vCPUs (Intel Xeon).", "r²SCAN single point in our DFT code, 3 runs (154 to 167 atoms): 184 to 430 s each on 16 vCPUs (Intel Xeon)."]}